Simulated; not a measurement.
{"formula": "Ni14IrGe", "space_group": "Amm2", "property": "electric field gradients and quadrupole couplings", "method": {"name": "r²SCAN", "program": "our DFT code", "known_error": "These runs use our DFT code's usual PAW data, as the ground state did."}, "notes": ["The gradients are for atoms at rest. Vzz is the tensor's principal value of largest size. A coupling is the size of eQVzz/h, for the isotope's tabulated quadrupole moment Q (Stone, IAEA, INDC(NDS)-0833, 2021). A site's number counts its element's sites in the structure's order.", "Spin–orbit coupling is left out, which can move the gradients at and beside Ir. In our tests it moved some heavy elements' by next to nothing, and Bi's in Bi₂Se₃ by over half.", "The gradients are those of the magnetic state, whose order, uneven filling of the orbitals or slight distortion can give a site a gradient or an asymmetry that the structure's symmetry forbids. Where it makes a site's atoms differ, the largest is given. An NQR line leaves out the hyperfine field of that order, which would split it.", "The remaining notes are on the crystal's structure and ground state.", "r²SCAN can give a metal moments that are too large, or that the real one lacks, and can choose the wrong order."], "caution": "Some of these results are doubtful; see the notes after them.", "structure": {"cell": {"a": 8.162, "b": 4.969, "c": 8.692}, "sites": [["Ni", "2a", 0, 0, -0.0001], ["Ni", "2a", 0, 0, 0.5], ["Ni", "4c", 0.2439, 0, 0.6646], ["Ni", "4c", 0.2467, 0, 0.1658], ["Ni", "4d", 0, 0.2496, 0.2494], ["Ni", "4e", 0.5, 0.2486, 0.5799], ["Ni", "8f", 0.244, 0.2487, 0.4169], ["Ir", "2b", 0.5, 0, 0.8289], ["Ge", "2b", 0.5, 0, 0.3292]], "relaxed_in": "r²SCAN", "starting_structure": "a calculated one from the Alexandria database"}, "values": {"sites": {"Ni1": {"Vzz_1e21_V_per_m2": 2.9, "asymmetry": 0.08, "isotope": "61Ni", "quadrupole_coupling_size_MHz": 11.3, "highest_NQR_line_MHz": 5.68}, "Ni2": {"Vzz_1e21_V_per_m2": -2.09, "asymmetry": 0.38, "isotope": "61Ni", "quadrupole_coupling_size_MHz": 8.18, "highest_NQR_line_MHz": 4.19}, "Ni3": {"Vzz_1e21_V_per_m2": -2.35, "asymmetry": 0.68, "isotope": "61Ni", "quadrupole_coupling_size_MHz": 9.2, "highest_NQR_line_MHz": 4.94}, "Ni4": {"Vzz_1e21_V_per_m2": 1.75, "asymmetry": 0.2, "isotope": "61Ni", "quadrupole_coupling_size_MHz": 6.86, "highest_NQR_line_MHz": 3.45}, "Ni5": {"Vzz_1e21_V_per_m2": 0.19, "asymmetry": 0.46, "isotope": "61Ni", "quadrupole_coupling_size_MHz": 0.726, "highest_NQR_line_MHz": 0.375}, "Ni6": {"Vzz_1e21_V_per_m2": -2.13, "asymmetry": 0.42, "isotope": "61Ni", "quadrupole_coupling_size_MHz": 8.35, "highest_NQR_line_MHz": 4.29}, "Ni7": {"Vzz_1e21_V_per_m2": -1.86, "asymmetry": 0.6, "isotope": "61Ni", "quadrupole_coupling_size_MHz": 7.3, "highest_NQR_line_MHz": 3.86}, "Ir": {"Vzz_1e21_V_per_m2": -7.72, "asymmetry": 0.03, "Vzz_axis": "along c", "isotope": "191Ir", "quadrupole_coupling_size_MHz": 152, "highest_NQR_line_MHz": 76.1}, "Ge": {"Vzz_1e21_V_per_m2": -5.76, "asymmetry": 0.11, "isotope": "73Ge", "quadrupole_coupling_size_MHz": 27.3, "highest_NQR_line_MHz": 4.54}}}, "ground_state": {"method": "r²SCAN", "program": "our DFT code", "energy_above_hull_meV_per_atom": 46, "magnetic_order": "ferromagnetic"}, "notes_on_the_results": {"notes": ["By Löwdin's projections in our DFT code, Ir's d orbitals hold 8.14 electrons, and dxy + dx²−y² − (dxz + dyz)/2 − dz² is −0.02, with z along the axis of Vzz. These counts move charge from anions to cations, so they compare only between sites with like neighbours, and to about 0.03 electron. A positive imbalance makes Vzz more positive, but uneven p orbitals, which aren't counted, often outweigh it.", "The gradient at Ir is less sure than the known error says.", "The gradient at Ni1, Ni2, Ni3, Ni4, Ni5, Ni6 and Ni7 is less sure than the known error says. In our repeats of gradients over 0.3 × 10²¹ V/m² that passed our other checks, our DFT code's and VASP's sizes differed by over a quarter at 17 of 48 sites of Ni, against 4% of the sites of most other elements.", "At Ni1, Ni2, Ni3, Ni4, Ni5, Ni6, Ni7 and Ge, a coarser mesh of k-points may change the gradient by up to a quarter, or by 0.04 × 10²¹ V/m² where it is small."]}, "run_times": {"this_property": ["Our DFT code, r²SCAN single point with electric field gradients (16 atoms, 1,024 k-points, spin-polarised): 2.3 min on 16 vCPUs (Intel Xeon).", "Our DFT code, r²SCAN single point with electric field gradients on a coarser k-mesh as a check (16 atoms, 480 k-points, spin-polarised): 2.0 min on 16 vCPUs (Intel Xeon).", "Our DFT code, r²SCAN single point (16 atoms, 1,296 k-points, spin-polarised): 11 min on 16 vCPUs (Intel Xeon).", "Together these used 4.0 vCPU-hours."]}}